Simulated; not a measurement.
{"formula": "Eu(SO4)(OH)", "space_group": "P2_1/c", "property": "orbital make-up of the electronic states", "method": {"name": "r²SCAN, with Löwdin's projections of the states", "program": "our DFT code", "known_error": "In our tests on 61 crystals, our DFT code and VASP agreed within 0.05 eV on a centre and 1 point on a share nine times in ten, but another choice of orbitals often changes a share by 10 to 60% of itself, and typically moves a centre by 0.1 eV, or by 0.3 for an early metal's d and 0.7 for a metal's p."}, "notes": ["Our DFT code projects the states on free atoms' orbitals, made orthogonal by Löwdin's method, and our own script averages over energy, so counts and shares are approximate.", "A shell's centre is the mean energy of the middle 80% of its filled states, over all its element's atoms, and its marks are the means around their 10% and 90% points. Its count includes its share of the bonds, so a formally empty shell has one too.", "What a shell has below the lowest energy that is counted, as in the 2s bands of N, O and F, is left out, so its count can be short.", "Energies are from the valence-band top, and states are counted down to −12 eV. A shell may have gaps between its marks, so its centre is a mean and needn't be a level. Weight in a distant band can pull a mark far out, and the centre too.", "The shares of the highest filled and the lowest empty state are means over any states that are degenerate with them. Those within 0.3 eV can differ, since a flatter band nearby can outweigh that state.", "The rest of the states lies in shells that aren't named, such as most elements' outer s, or in no orbital, as between the atoms. Most metals' empty p shells aren't projected on, so their neighbours' counts and shares take in part of that weight.", "The d shell of Eu is wide enough to take in part of the neighbours' states, so its weight in the filled states can be too high.", "These states are calculated without spin–orbit coupling, which would split Eu 4f.", "The remaining notes are on the crystal's structure and ground state.", "r²SCAN puts Eu's filled 4f levels too high, which narrows the gap of a compound of divalent Eu or closes it, and its volume can be 5% too small. It also binds trivalent Eu too weakly, by about 0.6 eV for each Eu atom beyond its usual error, in our test against measurement.", "Beside the open 4f shell of trivalent Ce, Eu or Yb, the gap in r²SCAN usually opens at the 4f levels, and was 4 to 8 times too narrow in our tests on five oxides.", "r²SCAN can choose the wrong magnetic order, or give one to a crystal that really has none."], "caution": "The crystal's structure or ground state is in some doubt; see the notes after the results.", "values": {"filled_shells": {"Eu 5d": {"electrons_per_atom": 1.1, "centre_eV": -3.63, "lower_mark_eV": -7.5, "upper_mark_eV": -0.9}, "Eu 4f": {"electrons_per_atom": 6.2, "centre_eV": -0.96, "lower_mark_eV": -1.7, "upper_mark_eV": -0.3}, "H 1s": {"electrons_per_atom": 0.3, "centre_eV": -4.84, "lower_mark_eV": -5.7, "upper_mark_eV": -3.4}, "S 3p": {"electrons_per_atom": 1.2, "centre_eV": -6.21, "lower_mark_eV": -6.7, "upper_mark_eV": -4.1}, "O 2p": {"electrons_per_atom": 4.8, "centre_eV": -2.71, "lower_mark_eV": -6.5, "upper_mark_eV": -0.4}}, "shares_within_0.3_eV_of_the_valence_band_top_percent": {"O 2p": 67, "Eu 4f": 31, "Eu 5d": 1, "the rest": 2}, "shares_within_0.3_eV_of_the_conduction_band_bottom_percent": {"Eu 4f": 85, "O 2p": 12, "Eu 5d": 1, "the rest": 1}, "shares_of_the_highest_filled_state_percent": {"O 2p": 67, "Eu 4f": 31, "Eu 5d": 1, "the rest": 1}, "shares_of_the_lowest_empty_state_percent": {"Eu 4f": 90, "O 2p": 8, "Eu 5d": 1, "the rest": 1}, "other_spins_edge_below_the_valence_band_top_eV": 0.14, "other_spins_edge_above_the_conduction_band_bottom_eV": 3.89, "top_and_bottom_have_opposite_spins": false}, "structure": {"cell": {"a": 4.456, "b": 12.336, "c": 6.984, "beta": 111.12}, "sites": [["Eu", "4e", 0.1614, 0.063, 0.3015], ["H", "4e", 0.2064, 0.6533, -0.028], ["S", "4e", 0.4104, 0.1466, 0.892], ["O", "4e", 0.1969, 0.0692, 0.9506], ["O", "4e", 0.2377, 0.2493, 0.8268], ["O", "4e", 0.2287, 0.5829, 0.0379], ["O", "4e", 0.297, 0.6649, 0.4295], ["O", "4e", 0.4802, 0.0984, 0.7196]], "relaxed_in": "r²SCAN", "starting_structure": "a measured one from the Crystallography Open Database"}, "ground_state": {"method": "r²SCAN", "program": "our DFT code", "energy_above_hull_meV_per_atom": 0, "magnetic_order": "ferromagnetic", "kind_of_order_is_decided_in_this_method": false}, "notes_on_the_results": {"notes": ["The remaining notes are on the crystal's structure and ground state.", "Its Eu has a moment of about 6 μB, which marks it as trivalent, or nearly so. The real trivalent ion has no moment in its ground state, since its orbital moment, which is left out here, cancels its spin. r²SCAN also puts its one empty majority-spin 4f level at or just above the Fermi level, which closes any real gap or makes it far too narrow.", "The magnetic order is undecided, since the lowest states are too close to rank with confidence."]}, "run_times": {"this_property": ["Our DFT code, r²SCAN single point with density of states (32 atoms, 105 k-points, 585-point k-mesh for the density of states, spin-polarised): 3.3 min on 16 vCPUs (AMD EPYC)."]}}